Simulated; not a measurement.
{"formula": "Hf2C", "space_group": "Fd-3m", "property": "dilute substitutional solute", "of": {"solute": "Cu"}, "method": {"name": "r²SCAN supercell, relaxed in a fixed cell and corrected for its strain", "program": "dft", "known_error": "In pure non-magnetic metals, plain r²SCAN missed 22 measured heats of solution by 0.13 eV on average and up to 0.5, 32 changes of volume by 0.6 Å³ and up to 3.8, with transition metals' the worst, and 18 bindings with a vacancy by 0.07 eV and up to 0.2, and all three heats at saturation were 0.3 to 0.7 eV too high; no compound was checked."}, "notes": ["One atom of Cu took the place of one of C or Hf in a supercell of 72 atoms that repeats every 11.3 Å, and the atoms were relaxed in the fixed cell. Each of two unlike sites was calculated.", "The values leave out spin–orbit coupling."], "values": {"replaces": "C", "heat_of_solution_from_its_element_eV": 2.74, "chemical_potential_of_the_replaced_atom_for_that_heat_from_its_element_eV": -2.32, "heat_of_solution_at_saturation_eV": 3.2, "change_of_volume_Å3_per_solute_atom": 10.2}, "structure": {"origin_choice": 2, "cell": {"a": 9.244}, "sites": [["Hf", "32e", 0.2445, 0.2445, 0.2445], ["C", "16c", 0, 0, 0]], "relaxed_in": "r²SCAN", "starting_structure": "a calculated one from the Alexandria database"}, "ground_state": {"method": "r²SCAN", "program": "dft", "energy_above_hull_meV_per_atom": 8, "magnetic_order": "none"}, "notes_on_the_results": {"notes": ["Its heat of solution on C is 2.74 eV, counted from fcc Cu (space group Fm-3m). That is for the growth of the host that favours the solute most, with a chemical potential, counted from the element at 0 K, of −2.32 eV for C, in equilibrium with elemental Hf and solid Hf₃C₂ from Alexandria. The heat would be 3.36 eV on Hf, in the growth that favours each. At saturation the heat on C is 3.20 eV, with chemical potentials, counted from the elements at 0 K, of −0.46 eV for Cu and −2.32 eV for C, in equilibrium with elemental Hf, solid Hf₃C₂ from Alexandria and solid Hf₂Cu from the Materials Project. That heat depends on how stable solid Hf₃C₂ really is, for which only a predicted structure was used. The higher the heat at saturation, the less dissolves.", "With the Cu on C, relaxing moves the nearest atoms: 6 Hf by 0.21 Å outwards. The Cu stays on the site, and as nearest neighbours has 6 Hf at 2.47 Å. By the cell's stress and the host's bulk modulus, each atom of Cu would swell the crystal by 10.2 Å³, or 62% of a mean atom's volume. For the fixed cell's strain, 0.03 eV has been taken off its energy there. For a large misfit, larger cells changed the heats by up to 0.2 eV in our three tests, and may change them by more. The Cu has next to no moment.", "On Hf the Cu would change the volume by −5.4 Å³, and has 3 C at 2.21 Å.", "No site between the atoms was calculated. Each cell was relaxed again after the Cu had been pushed 0.3 Å off its place, so that no symmetry could hold it. That gained no more than 0.02 eV. A lower form may still have been missed. Zero-point motion and the entropy of vibrations are left out."]}, "run_times": {"this_property": ["Choice of a supercell: 2 s on 16 vCPUs (Intel Xeon).", "r²SCAN single point, 3 runs (12 atoms, 750 k-points): 2.1 to 2.7 min each on 4 vCPUs (Intel Xeon), summing to 7.1 min.", "r²SCAN single point, 4 runs (72 atoms): from 3.8 min to 18 min (both of those: 5×5×5 k-mesh) on 16 vCPUs, summing to 36 min.", "r²SCAN relaxation in a fixed cell, 6 runs (72 atoms, 18 k-points): from 62 s (4 steps) to 7.8 min (6 steps) on 16 vCPUs, summing to 19 min.", "Together these used 15 vCPU-hours.", "Its runs, timed or not, include those on the perfect crystal, but not any shared ones behind its elements' energies and its competing phases."]}}